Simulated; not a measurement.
{"formula": "ScHf2Al9", "space_group": "P4/mmm", "property": "orbital make-up of the electronic states", "method": {"name": "r²SCAN, with Löwdin's projections of the states", "program": "our DFT code", "known_error": "In our tests on 61 crystals, our DFT code and VASP agreed within 0.05 eV on a centre and 1 point on a share nine times in ten, but another choice of orbitals often changes a share by 10 to 60% of itself, and typically moves a centre by 0.1 eV, or by 0.3 for an early metal's d and 0.7 for a metal's p."}, "notes": ["Our DFT code projects the states on free atoms' orbitals, made orthogonal by Löwdin's method, and our own script averages over energy, so counts and shares are approximate.", "A shell's centre is the mean energy of the middle 80% of its filled states, over all its element's atoms, and its marks are the means around their 10% and 90% points. Its count includes its share of the bonds, so a formally empty shell has one too.", "Energies are from the Fermi level, and states are counted down to −17 eV. A shell may have gaps between its marks, so its centre is a mean and needn't be a level. Weight in a distant band can pull a mark far out, and the centre too.", "Densities of states are of both spins, and are converged to about 5%, except beside narrow peaks and in dips. Those at the Fermi level are averaged over about 0.1 eV, so beside a steep edge they take in its tail.", "The rest of the states lies in shells that aren't named, such as most elements' outer s, or in no orbital, as between the atoms. Most metals' empty p shells aren't projected on, so their neighbours' counts and shares take in part of that weight.", "The d shell of Sc is wide enough to take in part of the neighbours' states, so its weight in the filled states and at the Fermi level can be too high.", "These states are calculated without spin–orbit coupling, which would split Hf 5d."], "structure": {"cell": {"a": 4.064, "c": 12.23}, "sites": [["Sc", "1a", 0, 0, 0], ["Hf", "2g", 0, 0, 0.3337], ["Al", "1c", 0.5, 0.5, 0], ["Al", "2e", 0, 0.5, 0.5], ["Al", "2h", 0.5, 0.5, 0.334], ["Al", "4i", 0, 0.5, 0.1669]], "relaxed_in": "r²SCAN", "starting_structure": "a calculated one from the Alexandria database"}, "values": {"filled_shells": {"Sc 3d": {"electrons_per_atom": 2.2, "centre_eV": -2.3, "lower_mark_eV": -5.4, "upper_mark_eV": -0.5}, "Hf 5d": {"electrons_per_atom": 3.6, "centre_eV": -2.93, "lower_mark_eV": -6.1, "upper_mark_eV": -0.7}, "Al 3p": {"electrons_per_atom": 2.1, "centre_eV": -4.1, "lower_mark_eV": -8.2, "upper_mark_eV": -1.3}}, "states_at_the_fermi_level_per_eV_per_atom": 0.33, "mean_states_per_eV_per_atom_in_ranges_from_the_fermi_level": {"−1.5 to 0 eV": 0.29, "−0.3 to 0 eV": 0.28, "0 to 0.3 eV": 0.4, "0 to 1.5 eV": 0.53}, "shares_at_the_fermi_level_percent": {"Al 3p": 35, "Hf 5d": 30, "Sc 3d": 11, "the rest": 23}, "states_at_the_fermi_level_per_eV_per_atom_of_its_element": {"Sc 3d": 0.45, "Hf 5d": 0.59, "Al 3p": 0.15}}, "ground_state": {"method": "r²SCAN", "program": "our DFT code", "energy_above_hull_meV_per_atom": 14, "magnetic_order": "none"}, "notes_on_the_results": {"notes": ["Within 1.5 eV of the Fermi level the density of states, per eV and atom and averaged over about 0.1 eV, is highest (0.73) at +1.25 eV. Within 1.5 eV of the Fermi level it is lowest (0.24) at −0.25 eV."]}, "run_times": {"this_property": ["Our DFT code, r²SCAN single point with density of states (12 atoms, 243 k-points, 1,536-point k-mesh for the density of states): 25 s on 16 vCPUs (Intel Xeon)."]}}